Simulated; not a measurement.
{"formula": "SrFeC", "space_group": "P4/nmm", "property": "a calculation that gave no result", "of": {"calculation": "the spins' linear response", "settings": {"transition": "Néel", "functional": "r2SCAN"}}, "method": {"name": "the spins' linear response, for the crystal as relaxed in r²SCAN+rVV10", "program": "dft"}, "notes": ["The remaining notes are on the crystal's structure and ground state.", "r²SCAN puts the magnetic metals Cr, Fe and Co too low in energy beside many of their compounds, so one that has been made can seem unstable, most of all where that element is among its competing phases.", "r²SCAN+rVV10 can give a metal moments that are too large, or that the real one lacks, and can choose the wrong order."], "structure": {"origin_choice": 2, "cell": {"a": 3.528, "c": 8.724}, "sites": [["Sr", "2c", 0.25, 0.25, 0.29], ["Fe", "2a", 0.75, 0.25, 0], ["C", "2c", 0.25, 0.25, 0.9048]], "relaxed_in": "r²SCAN+rVV10", "starting_structure": "a calculated one from the Open Quantum Materials Database"}, "ground_state": {"method": "r²SCAN+rVV10", "program": "dft", "energy_above_hull_meV_per_atom": 168, "magnetic_order": "antiferromagnetic"}, "notes_on_the_results": {"notes": ["The calculation in r²SCAN gave no ordering temperature. The response couldn't be completed, as happens where a moment dies on the finer mesh or the state is unstable, so there are no values."]}, "run_times": {"this_calculation": ["r²SCAN single point (6 atoms, 128 k-points, spin-polarised, light settings): 11 s on 4 vCPUs (AMD EPYC).", "r²SCAN single point with exchange couplings, stopped by an error (6 atoms, 1,000 k-points, spin-polarised): 2.3 min on 16 vCPUs (AMD EPYC).", "Together these used 37 vCPU-minutes."]}}